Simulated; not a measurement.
{"title": "H* + Br* → HBr(g), at neighbouring atoms of two dimers in one row (Si–H and Ge–Br) on Si(001)-2×1", "sort": "recombinative desorption", "process": "epitaxy on Si from the vapour, or its doping, pretreatment or contamination", "equation": "H* + Br* → HBr(g)", "surface": "Si(001)-2×1: rows of dimers, eight to a cell. It is clean but for the reacting site. The site is neighbouring atoms of two dimers in one row (Si and Ge), of which the first bears H and the second Br. In the equation, * marks a group on the surface.", "series": [{"series": "recombinative desorption, as the reaction changes (crystal: Si; face: (001)-2×1; cover of the other sites: none; site: neighbouring atoms of two dimers in one row; site's atoms: Si and Ge)", "what_changes": "the reaction", "here": "H* + Br* → HBr(g), at neighbouring atoms of two dimers in one row (Si–H and Ge–Br)"}, {"series": "recombinative desorption, as the site changes (reaction: H* + Br* → HBr(g); crystal: Si; face: (001)-2×1; cover of the other sites: none; site's atoms: Si and Ge)", "what_changes": "the site", "here": "at neighbouring atoms of two dimers in one row (Si–H and Ge–Br)"}, {"series": "recombinative desorption, as the cover of the other sites changes (reaction: H* + Br* → HBr(g); crystal: Si; face: (001)-2×1; at neighbouring atoms of two dimers in one row (Si–H and Ge–Br))", "what_changes": "the cover of the other sites", "here": "none"}], "method": {"slab": "The slab has 7 atomic layers, and was built at the bulk's r²SCAN+rVV10 lattice constants. Its lowest two layers are held, as is the underside's ending of H. The top's reconstruction and cover were chosen, and weren't tested against others. For this record DFT relaxed all but the 64 held atoms of the slab's 146 (GeSi₁₁₁H₃₃Br), in a periodic cell of 15.37 by 15.37 Å at 90° (2.36 nm²) that is 25 Å high.", "dft": "Plane-wave PAW DFT in our DFT code, with a cutoff of 510 eV (around which the plane waves fade out), the single k-point (0.25, 0.25), Gaussian smearing of 0.02 eV and a dipole correction. Each gas is one molecule in a box, at the same cutoff. Structures were converged on r²SCAN+rVV10's own forces, to 0.03 eV/Å unless a doubt says otherwise, by our optimiser, in which a learned potential only chooses the next point. Each energy is then a single point with a search for lower electronic states, magnetic ones included. The values in HSE06-D3(BJ), rev-vdW-DF2 and RPBE are such single points on r²SCAN+rVV10's structures, and not those methods' own minima or saddles. RPBE has no dispersion term, so can put a state that dispersion binds, as it does a large adsorbed molecule, far too high.", "search": "Paths were searched with the potential PET-MAD (PET-MAD-S 1.6, learned from r²SCAN without spin), with D3(BJ) added. From 1 choice of reacting atoms it relaxed 240 poses with the bonds half made, tried to climb from 2 of them to saddles, and drove the bonds from 30 other starts, and found 30 paths, repeats included. One of the lowest paths was then tried in DFT. A path, or another reaction altogether, may exist.", "zero_point_terms": "They are harmonic, from the vibrations of 9 atoms at and around the reacting bonds, with all the others held. Each is for r²SCAN+rVV10's own states, and needn't suit a method whose value is between others."}, "known_errors": ["This sort of step missed our check against measurements. Against 6 measured barriers to the desorption of H₂ from Si, Ge and diamond, and of HCl and HBr from Ge, with zero-point terms added and the lowest of our mechanisms for each, r²SCAN+rVV10 was off by 0.33 eV on average (15% of their mean size), and too high in 4. On the same structures the error was 0.34 eV (15%) in HSE06-D3(BJ), 0.43 eV (19%) in rev-vdW-DF2, 0.49 eV (21%) in RPBE. Of 8 differences over 0.3 eV between those cases, r²SCAN+rVV10 had the right sign in 8, and was off by 0.63 eV (39%) on average. Most of the references rest on desorption peaks with an assumed prefactor, and are uncertain by about 15%. The largest misses, on diamond, are each for one mechanism. ", "In 94 random steps of this kind, a second search with two to four times the tries found a path more than 0.1 eV lower, or one with no barrier, in 6, where barriers averaged 1.0 eV. Six slower ones hadn't ended, and neither search can find a mechanism that wasn't among its routes.", "On our structures, mostly of non-metals, VASP's single points repeated 133 of r²SCAN+rVV10's barriers to 0.008 eV on average (1% of their mean size), and 159 reaction energies to 0.012 eV (1%). A finer k-mesh moved such values by under 0.01 eV on average (under 1%), and by 0.17 eV at most.", "Energies are electronic ones, extrapolated to no smearing, with no zero-point, thermal or entropy terms and no spin–orbit coupling. They hold for this slab and coverage, and the slab's size wasn't varied for this case."], "doubts": ["Some of these results are doubtful; see the notes after them."], "reacting_bonds": {"where_the_product's_search_began": "the two groups join and leave", "bonds_to_form": ["H145–Br146"], "bonds_to_break": ["Si11–H145"], "bonds_free_to_break_or_stay": ["Ge15–Br146"]}, "outcome": "No path for this step was found, so the barrier is unknown. One search ended thus: “The path has a hump, beyond which no minimum was found.” The product is the lowest that a separate search with the potential found, relaxed by DFT.", "values": [{"quantity": "barrier", "definition": "No path was found.", "eV": null}, {"quantity": "reaction energy", "definition": "The energy of the products apart less that of the surface before the step. It's negative where the step releases energy. The surface after is the lowest of 4 relaxed forms.", "eV": {"r²SCAN+rVV10": 2.35, "HSE06-D3(BJ)": 2.28, "rev-vdW-DF2": 1.88, "RPBE": 1.54}, "agreement": "The slab's 3 methods with dispersion agree on the sign, and span 0.47 eV, or 20% of r²SCAN+rVV10's value. RPBE, without dispersion, has the same sign as r²SCAN+rVV10.", "zero_point_term_to_add_eV": {"r²SCAN+rVV10": -0.09}}], "notes": ["HSE06-D3(BJ)'s values are less sure, since the program warned of the surface before the step and the surface after the step (dispersion reference change)."], "states": {"about": "All of these are r²SCAN+rVV10's, unless a key names another method. An atom's number is its place in the cell, and a bonded neighbour is any atom within about 1.3 times the sum of the covalent radii, which at a saddle can be a mere contact. Energies count from the surface before the step, with any arriving gas far away. Stiff vibrations are the harmonic ones above 1300 cm⁻¹, of the atoms around the reacting bonds alone. Bader's charges are left out where their basins were doubtful, and on a slab with covalent bonds between like atoms, where their signs can mislead. Löwdin's are on another scale, and are too positive by the electrons that their orbitals miss, as their mean shows. Atoms' moments are Hirshfeld's. A slab's gap and edges are those of the whole thin slab at its k-points, surface states and underside included, so they aren't the material's own. Those points omit Γ, so they can overstate even the slab's gap, and serve only to compare states. Where a molecule has no bound empty level, its LUMO is a state of its box. The dipole is the whole cell's, and is positive where its positive end is on top.", "in_order": [{"state": "the surface before the step", "is": "a minimum", "energy_eV": 0.0, "lengths_Å": {"H145–Br146": 3.93, "Si11–H145": 1.49, "Ge15–Br146": 2.34}, "stiff_vibrations_per_cm": [2180], "bonded_neighbours_Å": {"Si11": "H145 1.49, Si27 2.35, Si23 2.35, Si12 2.39", "Ge15": "Br146 2.34, Si27 2.39, Si31 2.40, Si16 2.45", "H145": "Si11 1.49", "Br146": "Ge15 2.34"}, "loewdin_charges_e": {"Si11": 0.18, "Ge15": 0.19, "H145": -0.03, "Br146": -0.21, "mean of all atoms": 0.04}, "moments_muB": {"cell": 0.0, "Si16": -0.56, "Si12": 0.56}, "gap_eV": {"r²SCAN+rVV10": 0.59, "HSE06-D3(BJ)": 0.95}, "band_edges_from_the_vacuum_eV": {"r²SCAN+rVV10": {"highest_filled": -5.37, "lowest_empty": -4.78}, "HSE06-D3(BJ)": {"highest_filled": -5.52, "lowest_empty": -4.57}}, "dipole_e_Å": -0.41}, {"state": "the surface after the step", "is": "a minimum", "bonded_neighbours_Å": {"Si11": "Si27 2.32, Si23 2.33, Si12 2.34", "Ge15": "Si16 2.45, Si31 2.47, Si27 2.47"}, "loewdin_charges_e": {"Si11": 0.24, "Ge15": -0.15, "mean of all atoms": 0.04}, "gap_eV": {"r²SCAN+rVV10": 0.67, "HSE06-D3(BJ)": 1.04}, "band_edges_from_the_vacuum_eV": {"r²SCAN+rVV10": {"highest_filled": -5.35, "lowest_empty": -4.68}, "HSE06-D3(BJ)": {"highest_filled": -5.51, "lowest_empty": -4.46}}, "dipole_e_Å": -0.29}, {"state": "the leaving gas", "is": "a molecule of HBr", "lengths_Å": {"H145–Br146": 1.42}, "stiff_vibrations_per_cm": [2637], "bonded_neighbours_Å": {"H145": "Br146 1.42", "Br146": "H145 1.42"}, "loewdin_charges_e": {"H145": 0.22, "Br146": -0.14, "mean of all atoms": 0.04}, "homo_lumo_gap_eV": {"r²SCAN+rVV10": 6.8, "HSE06-D3(BJ)": 7.32}}]}, "structures": {"about": "Positions in Å of the reacting groups and the atoms that hold them, with the vacuum along +z. The slab is periodic in its plane, so two bonded atoms may be printed a cell apart. The minima and saddles are r²SCAN+rVV10's.", "the surface before the step": "Si11 8.43 7.68 15.00; Si12 10.82 7.66 14.92; Ge15 8.36 11.55 14.95; Si16 10.82 11.53 14.97; Si23 7.78 5.79 13.75; Si27 7.77 9.56 13.76; Si31 7.79 13.57 13.79; H145 7.88 7.65 16.39; Br146 7.48 11.50 17.11", "the surface after the step": "Si11 8.66 7.69 14.52; Si12 10.88 7.70 15.24; Ge15 8.28 11.53 15.41; Si16 10.58 11.53 14.56; Si23 7.79 5.65 13.81; Si27 7.78 9.72 13.81; Si31 7.78 13.34 13.81"}, "notes_on_the_results": {"doubts": ["A further relaxation, which began with an unpaired electron on each lone dangling bond, lowered the surface before the step by 0.11 eV in r²SCAN+rVV10, and the values use that form. The way to it wasn't calculated, and any other state with two such bonds may be too high by about as much."]}, "run_times": ["relaxations with the learned potential PET-MAD and D3(BJ) (146 atoms): 75 s on 8 vCPUs (AMD EPYC).", "r²SCAN+rVV10 relaxation in our DFT code, with the learned potential PET-MAD choosing the steps, 10 runs (144 to 148 atoms): 84 to 609 s each on 16 vCPUs (AMD EPYC, Intel Xeon).", "r²SCAN+rVV10 single point in our DFT code, with a search for lower electronic states, 10 runs (144 to 146 atoms): 202 to 626 s each on 16 vCPUs (AMD EPYC, Intel Xeon).", "search for the step's paths with the learned potential PET-MAD and D3(BJ), 2 runs (146 atoms): 1,112 to 2,062 s each on 16 vCPUs (AMD EPYC).", "r²SCAN+rVV10 search for saddles and their ends in our DFT code, with the learned potential PET-MAD choosing the steps, 2 runs (146 atoms): 5,108 to 5,828 s each on 16 vCPUs (AMD EPYC).", "search for the lowest product with the learned potential PET-MAD and D3(BJ) (146 atoms): 220 s on 16 vCPUs (AMD EPYC).", "r²SCAN+rVV10 relaxation of a molecule in our DFT code, with the learned potential PET-MAD choosing the steps (2 atoms): 28 s on 8 vCPUs (AMD EPYC).", "r²SCAN+rVV10 single point of a molecule in our DFT code, with a search for lower electronic states (2 atoms): 28 s on 8 vCPUs (AMD EPYC).", "rev-vdW-DF2 single point of a molecule in our DFT code, with a search for lower electronic states (2 atoms): 16 s on 8 vCPUs (AMD EPYC).", "RPBE single point of a molecule in our DFT code, with a search for lower electronic states (2 atoms): 9 s on 8 vCPUs (AMD EPYC).", "HSE06-D3(BJ) single point of a molecule in our DFT code, with a search for lower electronic states (2 atoms): 15 s on 8 vCPUs (AMD EPYC).", "rev-vdW-DF2 single point in our DFT code, with a search for lower electronic states, 2 runs (144 to 146 atoms): 110 to 314 s each on 16 vCPUs (AMD EPYC).", "RPBE single point in our DFT code, with a search for lower electronic states, 2 runs (144 to 146 atoms): 88 to 191 s each on 16 vCPUs (AMD EPYC).", "HSE06-D3(BJ) single point in our DFT code, with a search for lower electronic states (146 atoms): 1,041 s on 16 vCPUs (Intel Xeon).", "HSE06-D3(BJ) single point in our DFT code, with a search for lower electronic states (144 atoms): 22 s on one H200.", "r²SCAN+rVV10 force constants by finite differences in our DFT code, 2 runs (144 to 146 atoms): 610 to 5,908 s each on 16 vCPUs (AMD EPYC, Intel Xeon).", "r²SCAN+rVV10 force constants by finite differences in our DFT code (2 atoms): 30 s on 8 vCPUs (AMD EPYC)."]}